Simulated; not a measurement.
{"step": "CC(O)CC(CF2)O* → CCCC(CF2)O* + O*", "face": "η₂-CuAl(001)", "about": "Part of a network of reactions for the thermal atomic layer deposition of CuAl on itself. The slab was cut from the crystal at rev-vdW-DF2's lattice (a = 12.064, b = 4.085, c = 6.914 Å), and is 11.3 Å thick, with its lowest 70% of atoms held and Al and Cu outermost. That cell is monoclinic, with β = 124.9°. In rev-vdW-DF2 it had the lowest surface energy of 43 endings of 6 low-index faces that aren't polar, each in its smallest cell, at chemical potentials midway between those of the film's equilibria with its two neighbouring solids. In rev-vdW-DF2's tests of this slab with Cl, CO and an adatom, a finer k-mesh than the energies' moved an energy of adsorption by up to 0.02 eV (1.6%), a wider cell (where the site was the same) by 0.01 eV (1.1%), and more held layers by 0.05 eV (3.6%), where the percentages are of those energies' mean size. The film is taken to be this form of the crystal, though it may grow in another, or be amorphous.", "method": "Plane-wave PAW DFT in our DFT code. rev-vdW-DF2 made the structures and vibrations, from starts that learned potentials proposed, and r²SCAN+rVV10, optB88-vdW and RPBE are single points on those structures. optB88-vdW is close kin to rev-vdW-DF2, so their agreement shows little, and RPBE has no dispersion, so it binds large fragments too weakly. A star marks what is adsorbed. Each fragment is alone in its cell on a clean face, where a film that grows is crowded and rough. Energies are electronic, with no zero-point energy unless they say so. The slab is Al60Cu55, with its lowest 80 atoms held, in a cell of 1.23 nm² by 30 Å, with a dipole correction. Its k-mesh is 2×2 shifted for structures and 3×3 shifted for energies, which are extrapolated from a Gaussian smearing of 0.2 eV. Each energy had a search for lower electronic states. rev-vdW-DF2's also tested for a magnet, and the other methods have spin only where it found one. Wavenumbers are with the slab held still, so by the reduced mass the stretch of a bond to one of its atoms is too low, by up to about half where that atom is much the lighter. Reactants and products are each at their lowest found, and apart, from runs that aren't among those timed here. Atoms count as bonded within 1.22 times the sum of their covalent radii plus 0.1 Å, and hollows of different stacking aren't told apart.", "search": "The learned potential PET-MAD began 18 scans and 40 guesses with the bonds half made, and refined the lowest, which it also tried at 24 other places. Another learned potential climbed from 32 copies of the lowest tops. DFT tried 2 of the lowest paths, and a lower one may exist. Moves between sites and conformers are taken to be faster than the step. One calculator jumped between all these structures, which is the likely cause of any warning on its trajectory's energy.", "known_errors": ["Against 15 barriers of small molecules on Ru, Rh, Ir and NiAl, derived from measurements (three are those of functionals that match molecular beams, one of them RPBE), the mean absolute error was 0.41 eV (46% of the mean size) in rev-vdW-DF2, 0.50 (55%) in r²SCAN+rVV10, 0.35 (39%) in optB88-vdW and 0.16 (18%) in RPBE. On average rev-vdW-DF2 put the 7 from the gas 0.56 eV (77%) too low, the 5 splittings on the surface 0.29 eV (31%) too low and the 3 recombinations 0.28 eV (22%) too high. In rev-vdW-DF2, 29 differences between them of over 0.2 eV (0.87 on average) were 58% off, and 86% had the right sign. So rev-vdW-DF2 missed our pass mark (0.2 eV and 25%, with differences under 50% off and 85% right in sign). RPBE met it. Trends between faces are barely tested. No measured case had a halogen, a precursor or a large ligand, or was on Mo or a silicide.", "A random 162 steps were searched again on PET-MAD alone, about three times as hard and from another seed. In rev-vdW-DF2 its top was over 0.1 eV lower (about 14% of a typical barrier) in 24, and that much higher in 11. Only 10 of the lower ones were converged saddles that lead to the products, and those were at most 0.5 eV lower.", "As a test of the program alone, VASP made r²SCAN+rVV10 single points on the same structures for 1099 steps of smaller fragments without spin. Its barriers differed from our DFT code's by a mean 0.004 eV (0.6% of their mean size), and by at most 0.03."], "outcome": "The top is a saddle that was converged on DFT's forces, with a negative curvature along its mode. DFT relaxations from its two sides gave the structures before and after it. Those could stop at 0.05 eV/Å, so either may be a shelf and no true minimum.", "top_above_the_reactants_eV": {"r²SCAN+rVV10": 1.25, "optB88-vdW": 0.97, "RPBE": 1.19}, "reaction_energy_eV": {"rev-vdW-DF2": -0.75, "r²SCAN+rVV10": -0.84, "optB88-vdW": -0.92, "RPBE": -0.7, "range": "0.22 eV, 27% of their mean size (0.17 eV without RPBE)", "signs": "agree"}, "rates": {"about": "By transition-state theory, at kT/h over the highest in free energy of the top and the two sides, with no tunnelling, diffusion or count of equivalent paths. Where two fragments meet, a constant is per site, and is to be multiplied by both coverages. The adsorbate's atoms vibrate harmonically on a rigid slab, with imaginary modes and those under 50 cm⁻¹ raised to that, which understates the entropy of what is loosely bound.", "°C": [200, 300, 400], "forward": {"rev-vdW-DF2_zero_point_change_to_the_top_eV": -0.07, "rev-vdW-DF2_prefactor_over_the_top_at_300_°C_per_s": "1.4e+13", "log10_rate_constant_per_s": {"rev-vdW-DF2": [2.2, 4.2, 5.6], "r²SCAN+rVV10": [0.4, 2.7, 4.3], "optB88-vdW": [3.5, 5.2, 6.5], "RPBE": [1.2, 3.3, 4.8], "range": [3.1, 2.5, 2.2], "range_without_RPBE": [3.1, 2.5, 2.2]}}, "backward": {"rev-vdW-DF2_zero_point_change_to_the_top_eV": 0.01, "rev-vdW-DF2_prefactor_over_the_top_at_300_°C_per_s": "1.2e+13", "log10_rate_constant_per_s": {"rev-vdW-DF2": [-6.6, -3.2, -0.8], "r²SCAN+rVV10": [-9.3, -5.4, -2.6], "optB88-vdW": [-7.1, -3.6, -1.1], "RPBE": [-7.2, -3.6, -1.1], "range": [2.7, 2.2, 1.8], "range_without_RPBE": [2.7, 2.2, 1.8]}}}, "in_rev-vdW-DF2": {"apart": {"CC(O)CC(CF2)O*": "C to 2 Al and 2 Cu; C to 2 Al; O to 1 Al (×2); C to 1 Al", "CCCC(CF2)O*": "C to 2 Al and 2 Cu; C to 1 Al and 1 Cu; C to 1 Al (×2); O to 1 Al", "O*": "O to 2 Al"}, "along_the_path": {"before": {"eV_against_the_top_on_the_structures_mesh": -1.1, "parting_C2–O3_Å": 1.36, "bonded": "C to 2 Al and 2 Cu; C to 2 Al; O to 1 Al (×2); C to 1 Al"}, "top": {"eV_against_the_top_on_the_structures_mesh": 0.0, "parting_C2–O3_Å": 1.93, "bonded": "C to 1 Al and 2 Cu; C to 2 Al; O to 2 Al; C to 1 Al; O to 1 Al"}, "after": {"eV_against_the_top_on_the_structures_mesh": -0.75, "parting_C2–O3_Å": 3.01, "bonded": "C to 1 Al and 1 Cu; C to 1 Al (×2); O to 2 Al; O to 1 Al"}}, "at_the_top": {"bonds_to_the_slab_Å": {"C1–Cu(s)": [1.89, 2.36], "C1–Al(s)": [1.96], "C2–Al(s)": [2.41, 2.5], "O3–Al(s)": [1.8, 1.86], "C4–Al(s)": [1.99], "O6–Al(s)": [1.78]}, "own_bonds_Å": {"C1–C2": 1.36, "C2–C4": 1.35, "C4–C5": 1.43, "C5–O6": 1.36, "C5–C7": 1.37, "C7–F8": 1.32, "C7–F9": 1.32}, "bader_charge_e": -3.76, "bader_charges_e": {"C1": -0.88, "C2": -0.15, "O3": -1.44, "C4": -0.55, "C5": 0.69, "O6": -1.33, "C7": 1.15, "F8": -0.63, "F9": -0.63}, "work_function_eV": {"clean": 4.09, "with_it": 4.78}, "d_band_centre_of_the_bonded_atoms_when_clean_eV": -3.59, "largest_move_of_a_slab_atom_Å": 1.45, "wavenumbers_cm-1": "383i 35 61 112 125 157 221 236 288 360 388 413 465 473 497 525 550 588 686 709 783 1041 1150 1257 1317 1505 1557", "structure_Å": "C1 0.00 0.00 0.96; C2 -0.26 1.18 1.59; O3 1.52 1.92 1.59; C4 -1.25 2.08 1.76; C5 -1.39 3.38 2.35; O6 -2.34 4.22 1.88; C7 -0.61 3.80 3.39; F8 0.28 3.05 4.02; F9 -0.74 4.99 3.96; Cu(s) 0.05 0.85 -1.24; Cu(s) -1.19 -1.07 -0.04; Al(s) 1.92 0.31 0.75; Al(s) -2.22 1.31 0.20; Al(s) 1.30 3.00 0.17; Al(s) -2.28 4.87 0.22"}}, "notes_on_the_results": {"doubts": ["The top moves an atom of the slab by 1.45 Å, so it doesn't simply lie on the face as that was cut."]}, "run_times": ["a search for a fragment's poses with the learned potential PET-MAD (124 atoms): 1,342 s on 16 vCPUs (AMD EPYC).", "a search for a step's saddles with the learned potential PET-MAD (124 atoms): 3,476 s on 16 vCPUs (Intel Xeon).", "rev-vdW-DF2 search for a saddle and its ends in our DFT code, with the learned potential PET-MAD choosing the steps, 2 runs (124 atoms): 1,076 to 1,965 s each on 16 vCPUs (Intel Xeon).", "rev-vdW-DF2 relaxation of a slab in our DFT code (115 atoms): 109 s on 16 vCPUs (Intel Xeon).", "rev-vdW-DF2 single point on a slab in our DFT code, with a search for lower electronic states, 3 runs (115 to 124 atoms): 36 to 521 s each on 16 vCPUs (AMD EPYC).", "r²SCAN+rVV10 single point on a slab in our DFT code, with a search for lower electronic states, 2 runs (115 to 124 atoms): 228 to 250 s each on 16 vCPUs (AMD EPYC).", "optB88-vdW single point on a slab in our DFT code, with a search for lower electronic states, 2 runs (115 to 124 atoms): 100 to 135 s each on 16 vCPUs (AMD EPYC, Intel Xeon).", "RPBE single point on a slab in our DFT code, with a search for lower electronic states, 2 runs (115 to 124 atoms): 50 to 85 s each on 16 vCPUs (AMD EPYC).", "searches for saddles and their ends with a learned potential, and not DFT (124 atoms): 34 s on one shared H100.", "rev-vdW-DF2 force constants of an adsorbate by finite differences in our DFT code, 2 runs (124 atoms): 767 to 1,307 s each on 16 vCPUs (AMD EPYC)."]}